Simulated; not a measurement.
{"formula": "CeAg2SnBr8", "space_group": "P2/m", "property": "band gap", "method": {"name": "HSE06, without phonons or spin–orbit coupling", "program": "dft", "known_error": "In our tests HSE06 left no gap in two magnets that are measured to have one of about 1 eV or more."}, "notes": ["The calculation keeps the crystal's symmetry, so it could miss a gap that needs orbitals or charges to order, or atoms to pair.", "The remaining notes are on the crystal's structure and ground state.", "r²SCAN leaves the 4f electron of trivalent Ce at the Fermi level, which can make an insulator a metal. A partly filled 4f shell has several states in r²SCAN, and a calculation can end in one that is up to 0.1 eV per atom above the lowest.", "Without a U, r²SCAN+rVV10 can turn an insulating oxide or halide with moments into a metal.", "r²SCAN+rVV10 can give a metal moments that are too large, or that the real one lacks, and can choose the wrong order."], "caution": "Some of these results are doubtful; see the notes after them.", "values": {"band_gap_eV": 0.0, "sizes_of_the_largest_moments_within_atomic_spheres_μB": {"Ce": 0.99, "Sn": 0.12}}, "structure": {"cell": {"a": 6.472, "b": 8.454, "c": 6.824, "beta": 93.1}, "sites": [["Ag", "2i", 0, 0.2558, 0], ["Ce", "1g", 0.5, 0, 0.5], ["Sn", "1h", 0.5, 0.5, 0.5], ["Br", "2m", 0.2361, 0, 0.1538], ["Br", "2n", 0.2302, 0.5, 0.168], ["Br", "4o", 0.2584, 0.2515, 0.6616]], "relaxed_in": "r²SCAN+rVV10", "starting_structure": "a calculated one from the Alexandria database"}, "ground_state": {"method": "r²SCAN+rVV10", "program": "dft", "energy_above_hull_meV_per_atom": 74, "band_gap_eV": 0.0, "band_gap_with_spin_orbit_eV": 0.0, "magnetic_order": "ferromagnetic", "kind_of_order_is_decided_in_this_method": false}, "notes_on_the_results": {"notes": ["It isn't counted as a half-metal in HSE06: the majority spin has a gap of 3.01 eV, but the Fermi level lies at or beyond its lower edge.", "HSE06's state is the lower of two that were found with the d or f orbitals filled differently, by 4 meV per atom.", "HSE06's run for the gap ends with other moments than the ground state's: the net moment per formula unit goes from 0.77 to 1.60 μB.", "The remaining notes are on the crystal's structure and ground state.", "The magnetic order is undecided, since the lowest states are too close to rank with confidence.", "The ground state's Fermi level lies about 0.3 eV below a gap of about 0.6 eV, with 1 hole between them for every 12 atoms."]}, "run_times": {"this_property": ["HSE06 single point with band energies, 2 runs (12 atoms, 54 k-points, bands at 12 k-points, spin-polarised): 12 to 44 min each on 32 vCPUs (Intel Xeon).", "PBEsol+U single point, 2 runs (12 atoms, 8 k-points, spin-polarised): 17 s to 2.4 min each on 4 vCPUs (Intel Xeon).", "PBEsol+U search for the lowest filling of the orbitals (12 atoms, 8 k-points, spin-polarised, light settings): 4.6 min on 4 vCPUs (Intel Xeon).", "Together these used 30 vCPU-hours."]}}